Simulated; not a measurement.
{"formula": "CaIr2O6", "space_group": "P-31m", "property": "orbital make-up of the electronic states", "method": {"name": "r²SCAN, with Löwdin's projections of the states", "program": "our DFT code", "known_error": "In our tests on 61 crystals, our DFT code and VASP agreed within 0.05 eV on a centre and 1 point on a share nine times in ten, but another choice of orbitals often changes a share by 10 to 60% of itself, and typically moves a centre by 0.1 eV, or by 0.3 for an early metal's d and 0.7 for a metal's p."}, "notes": ["Our DFT code projects the states on free atoms' orbitals, made orthogonal by Löwdin's method, and our own script averages over energy, so counts and shares are approximate.", "A shell's centre is the mean energy of the middle 80% of its filled states, over all its element's atoms, and its marks are the means around their 10% and 90% points. Its count includes its share of the bonds, so a formally empty shell has one too.", "What a shell has below the lowest energy that is counted, as in the 2s bands of N, O and F, is left out, so its count can be short.", "Energies are from the valence-band top, and states are counted down to −12 eV. A shell may have gaps between its marks, so its centre is a mean and needn't be a level. Weight in a distant band can pull a mark far out, and the centre too.", "The shares of the highest filled and the lowest empty state are means over any states that are degenerate with them. Those within 0.3 eV can differ, since a flatter band nearby can outweigh that state.", "The rest of the states lies in shells that aren't named, such as most elements' outer s, or in no orbital, as between the atoms. Most metals' empty p shells aren't projected on, so their neighbours' counts and shares take in part of that weight.", "The empty d shell of Ca is projected on for the shares, and not for the counts.", "The d shell of Ca is wide enough to take in part of the neighbours' states, so its weight in the filled states can be too high.", "These states are calculated without spin–orbit coupling, which would split Ir 5d, and could mix or swap the make-up of the band edges.", "The remaining notes are on the crystal's structure and ground state.", "The ground state's two gaps alone don't show whether spin–orbit coupling has inverted the bands.", "With spin–orbit coupling a gap in r²SCAN is usually too narrow, unless the bands are inverted, so it needn't be nearer the real one than the gap without.", "The magnetic orders were compared without spin–orbit coupling, which is strong on Ir, and can change which is lowest.", "r²SCAN can choose the wrong magnetic order, or give one to a crystal that really has none."], "caution": "The crystal's structure or ground state is in some doubt; see the notes after the results.", "values": {"filled_shells": {"Ir 5d": {"electrons_per_atom": 6.4, "centre_eV": -4.19, "lower_mark_eV": -7.4, "upper_mark_eV": -0.4}, "O 2p": {"electrons_per_atom": 4.9, "centre_eV": -4.11, "lower_mark_eV": -7.0, "upper_mark_eV": -1.3}}, "shares_within_0.3_eV_of_the_valence_band_top_percent": {"Ir 5d": 51, "O 2p": 45, "Ca 3d": 1, "the rest": 3}, "shares_within_0.3_eV_of_the_conduction_band_bottom_percent": {"Ir 5d": 53, "O 2p": 43, "Ca 3d": 1, "the rest": 2}, "shares_of_the_highest_filled_state_percent": {"Ir 5d": 49, "O 2p": 47, "Ca 3d": 1, "the rest": 3}, "shares_of_the_lowest_empty_state_percent": {"Ir 5d": 56, "O 2p": 41, "Ca 3d": 2, "the rest": 1}}, "structure": {"cell": {"a": 5.214, "c": 4.92}, "sites": [["Ca", "1a", 0, 0, 0], ["Ir", "2d", "1/3", "2/3", 0.5], ["O", "6k", 0.3651, 0, 0.2882]], "relaxed_in": "r²SCAN", "starting_structure": "a calculated one, made by putting other elements into a structure from the Materials Project or the Crystallography Open Database and relaxing it with the learned potential PET-OMat"}, "ground_state": {"method": "r²SCAN", "program": "our DFT code", "energy_above_hull_meV_per_atom": 14, "magnetic_order": "antiferromagnetic", "kind_of_order_is_decided_in_this_method": false}, "notes_on_the_results": {"notes": ["The remaining notes are on the crystal's structure and ground state.", "Another structure of this formula, one built by analogy with a form of CaTa₂O₆, in space group Pnma, lies 11 meV per atom below the crystal.", "The magnetic order is undecided, since the states that were compared may fill their orbitals differently.", "In its magnetic order, a distortion strains the crystal by up to 1.4% and shifts atoms by up to 0.02 Å, which is averaged out in the structure that is given.", "Without a U, the gap in r²SCAN of a compound with moments on an open d shell can be several times too narrow.", "By the formula's charges, its Ir has four 5d electrons, and in an octahedron spin–orbit coupling usually leaves such an ion with no moment (J = 0). So the real crystal may well have no moments on Ir, and no order of them. In our tests K₂OsBr₆ and Ba₂YIrO₆ kept their moments even with the coupling, though both are really non-magnetic (Warzanowski et al., doi:10.1103/PhysRevB.108.125120, 2023; and Hammerath et al., arXiv:1707.06027, 2017)."]}, "run_times": {"this_property": ["Our DFT code, r²SCAN single point with density of states, 2 runs (18 atoms, 175 k-points, 972-point k-mesh for the density of states, spin-polarised): 51 to 75 s each on 16 vCPUs.", "Of these, the runs added for the analysis of the shells used 14 vCPU-minutes.", "Of these, the runs added for the analysis of the band edges used 20 vCPU-minutes."]}}